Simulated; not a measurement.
{"formula": "K2BaP2O7", "space_group": "R32", "property": "band gap", "method": {"name": "HSE06, without phonons or spin–orbit coupling, but for the values that name the coupling", "program": "dft"}, "notes": ["Coordinates of k are in the reciprocal axes of the conventional cell."], "values": {"band_gap_eV": 6.24, "gap_type": "indirect", "valence_top_at": "zone-boundary point k = (0, 0, 1.5)", "conduction_bottom_at": "Γ", "least_direct_gap_eV": 6.32, "least_direct_gap_at": "Γ", "band_gap_with_spin_orbit_eV": 6.24}, "structure": {"cell": {"a": 5.672, "c": 22.648}, "sites": [["K", "6c", 0, 0, 0.1912], ["Ba", "3a", 0, 0, 0], ["P", "6c", 0, 0, 0.4288], ["O", "3b", 0, 0, 0.5], ["O", "18f", 0.04, 0.2779, 0.5872]], "relaxed_in": "r²SCAN", "starting_structure": "a calculated one from the Alexandria database"}, "ground_state": {"method": "r²SCAN", "program": "dft", "energy_above_hull_meV_per_atom": 71, "band_gap_eV": 5.17, "magnetic_order": "none"}, "notes_on_the_results": {"notes": ["Spin–orbit coupling doesn't change the gap in r²SCAN on this structure, and so is taken not to change HSE06's."], "on_the_method": {"known_error": "In our tests on 19 crystals other than halides to which it gave over 6 eV, HSE06 missed the measured gap, mostly an edge of absorption, by 0.65 eV on average, and was usually too narrow."}}, "run_times": {"this_property": ["HSE06 single point with band energies (12 atoms, 25 k-points, bands at 3 k-points): 13 s on 16 vCPUs (Intel Xeon).", "r²SCAN+SOC single point with band energies (12 atoms, 49 k-points, with a search for the band edges over many further k-points): 22 s on 16 vCPUs (Intel Xeon).", "Together these used 9.3 vCPU-minutes.", "Of these, the runs added for a study of the band edges with spin–orbit coupling (methods run: r²SCAN+SOC) used 5.9 vCPU-minutes.", "A calculation may also rest on runs that weren't added for it."]}}